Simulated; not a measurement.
{"formula": "ZrFeSi", "space_group": "Pnma", "property": "relaxed structure and formation energy", "method": {"name": "r²SCAN", "program": "dft", "known_error": "On magnetic metals in our tests, it missed measured formation enthalpies by 0.08 eV per atom and volumes by 2% on average."}, "notes": ["A learned potential took the relaxation's first steps, and DFT finished it. No distortion of lower symmetry was looked for, except any that an order of spins or orbitals brings, so the crystal may be unstable against one.", "The hull is built from a list of measured and predicted phases of these elements, in the same method. Most of those were relaxed by a learned potential and then loosely by DFT, which in a few left the potential's cell as it was.", "In our tests the cohesive energies of 22 transition metals missed by 0.4 eV per atom on average, and a compound carries its elements' errors in proportion.", "The states at the Fermi level are averaged over about 0.1 eV.", "The formation energy is relative to ω-Zr (lower in r²SCAN than its usual form), ferromagnetic bcc Fe and diamond Si.", "r²SCAN puts the magnetic metals Cr, Fe and Co too low in energy beside many of their compounds, so one that has been made can seem unstable, most of all where that element is among its competing phases. In our tests, the formation energies of CoSb, Co₂P, Zr₂Co, HfCo₂, FeGe, FeSi and Cr₃Si lay about 0.1 to 0.2 eV per atom above measured ones, but those of Pt's alloys with Cr or Fe (CrPt₃, FePt, FePt₃ and Fe₃Pt) lay about as far below.", "r²SCAN can give a metal moments that are too large, or that the real one lacks, and can choose the wrong order."], "structure": {"cell": {"a": 6.601, "b": 3.657, "c": 7.658}, "sites": [["Zr", "4c", -0.0326, 0.25, 0.1772], ["Fe", "4c", 0.3699, 0.25, 0.9405], ["Si", "4c", 0.2348, 0.25, 0.6248]], "relaxed_in": "r²SCAN", "before_relaxation": {"source": "a calculated one from the Materials Project", "space_group": "Pnma", "cell": {"a": 6.483, "b": 4.01, "c": 6.936}, "sites": [["Zr", "4c", 0.0113, 0.25, 0.1966], ["Fe", "4c", 0.3478, 0.25, 0.937], ["Si", "4c", 0.2083, 0.25, 0.6063]]}}, "values": {"formation_energy_eV_per_atom": -0.705, "energy_above_hull_meV_per_atom": 0, "cohesive_energy_eV_per_atom": 5.71, "band_gap_eV": 0.0, "states_at_fermi_level_per_eV_per_atom": 0.25, "unenhanced_sommerfeld_coefficient_mJ_per_K2_per_mol_of_atoms": 0.59, "density_g_per_cm3": 6.29, "volume_Å3_per_atom": 15.41, "magnetic_order": "ferromagnetic", "kind_of_order_is_decided_in_this_method": true, "net_moment_μB_per_formula_unit": 2.02, "dimensions_of_bonding": 3, "is_polar": false, "nearest_neighbours_Å": {"Fe–Si": 2.41, "Zr–Si": 2.71}, "neighbours": {"Zr": "5 Si (2 at 2.71, 2 at 2.72 and 1 at 2.78 Å), 6 Fe at 2.93 to 3.22 Å and 4 Zr (2 at 3.30 and 2 at 3.48 Å)", "Fe": "4 Si (2 at 2.41, 1 at 2.46 and 1 at 2.58 Å), 2 Fe at 2.67 Å and 6 Zr at 2.93 to 3.22 Å", "Si": "4 Fe (2 at 2.41, 1 at 2.46 and 1 at 2.58 Å) and 5 Zr (2 at 2.71, 2 at 2.72 and 1 at 2.78 Å)"}, "shortest_distances_of_other_pairs_Å": {"Si–Si": 3.66}, "lowest_mixture_of_other_formulas": [{"formula": "Zr3Fe2Si3", "space_group": "Cmcm", "share_of_atoms": 0.889, "formation_energy_eV_per_atom": -0.747, "structure_is_from": "the Materials Project"}, {"formula": "Fe", "share_of_atoms": 0.111}], "energy_above_that_mixture_meV_per_atom": -41}, "notes_on_the_results": {"notes": ["Another structure of this formula, one built by analogy with a form of ZrRuSi, in space group P-62m, lies 29 meV per atom above the crystal.", "It has no gap, as the valence and conduction bands overlap, by at least 0.30 eV."]}, "run_times": {"relaxation_and_ground_state": ["r²SCAN single point, 10 runs (12 atoms): from 17 s (270 k-points, light settings) to 9.2 min (240 k-points, spin-polarised, light settings) on 4 vCPUs, summing to 20 min.", "r²SCAN single point, 32 runs (spin-polarised): from 11 s (12 atoms, 256 k-points, light settings) to 2.1 min (24 atoms, 126 k-points, light settings) on 16 vCPUs, summing to 20 min.", "r²SCAN relaxation, 10 runs: from 36 s (12 atoms, 216 k-points, spin-polarised, 4 steps) to 9.8 min (12 atoms, 224 k-points, spin-polarised, 21 steps) on 16 vCPUs, summing to 37 min.", "r²SCAN single point with band energies, 5 runs (12 atoms, 480 k-points, spin-polarised): from 20 s (bands at 39 k-points) to 42 s (bands at 10 k-points) on 16 vCPUs (AMD EPYC), summing to 2.7 min.", "Together these used 17 vCPU-hours."]}}